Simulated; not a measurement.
{"layers_of": "Me-amd", "formula": "C4H9N2", "series": "Only the coverage changes.", "abbreviations": {"Me-amd": "N,N'-dimethylacetamidinate, C4H9N2"}, "face": "Al₃Sc(111)", "about": "Part of a network of reactions for the thermal atomic layer deposition of Al3Sc on itself. The slab was cut from the crystal at rev-vdW-DF2's lattice (a = 4.094 Å), and is 7.3 Å thick, with its lowest 50% of atoms held and Al and Sc outermost. In rev-vdW-DF2 it had the lowest surface energy of 9 endings of 5 low-index faces that aren't polar, each in its smallest cell, at chemical potentials midway between those of the film's equilibria with its two neighbouring solids. In rev-vdW-DF2's tests of this slab with Cl, CO and an adatom, a finer k-mesh than the energies' moved an energy of adsorption by up to 0.03 eV (2.3%), a wider cell (where the site was the same) by 0.04 eV (2.8%), and more held layers by 0.11 eV (7.6%), where the percentages are of those energies' mean size.", "method": "Plane-wave PAW DFT in our DFT code. rev-vdW-DF2 made the structures and vibrations, from starts that learned potentials proposed, and r²SCAN+rVV10, optB88-vdW and RPBE are single points on those structures. optB88-vdW is close kin to rev-vdW-DF2, so their agreement shows little. RPBE has no dispersion, so it binds large fragments too weakly, to the slab and to each other. A star marks what is adsorbed. Energies are electronic, with no zero-point energy unless they say so. PET-MAD ran with D3 dispersion. The slab is Al48Sc16, with its lowest 32 atoms held, in a cell of 1.16 nm² by 27.5 Å, with a dipole correction. Its k-mesh is 2×2 shifted for structures and 3×3 shifted for energies, which are extrapolated from a Gaussian smearing of 0.2 eV. Each energy had a search for lower electronic states. rev-vdW-DF2's also tested for a magnet, and the other methods have spin only where it found one. Each layer is the lowest that was found with every copy whole and touching the slab, and with no atom of the slab over about 1.8 Å from its site. It has to repeat with the cell, so an order that doesn't fit is missed. Copies may not come within bonding distance, of about 1.25 single bonds, except by metal, Si or B atoms, or as bare P. Nothing here tests a layer against breaking up, or against a compound of the film. The cell holds only a few copies, and some counts can't pack evenly in it. So where the binding jumps, and by how much, depends on the cell as well as on the ligand. ", "known_errors": ["Against 9 binding energies of H, O and small molecules on Ru, Rh and Ir, derived from measurements, the mean absolute error was 0.33 eV (29% of the mean size) in rev-vdW-DF2, 0.49 (43%) in r²SCAN+rVV10, 0.33 (29%) in optB88-vdW and 0.29 (25%) in RPBE. In rev-vdW-DF2, all of them were too strong. RPBE's error is mostly that of NH₃ and two alkanes, which it binds too weakly or not at all. In rev-vdW-DF2, 7 differences between them of over 0.2 eV (0.61 on average) were 25% off, and 100% had the right sign. So rev-vdW-DF2 missed our pass mark (0.2 eV and 25%, with differences under 50% off and 85% right in sign). Trends between faces are barely tested. No measured case had a halogen, a precursor or a large ligand, or was on Mo or a compound.", "Against the 7 densest layers seen in vacuum on Ru and Rh, the mean absolute error was 0.10 of a layer (17% of the mean size) in rev-vdW-DF2, 0.14 (23%) in r²SCAN+rVV10, 0.10 (17%) in optB88-vdW and 0.08 (14%) in RPBE. Ours end where one more molecule binds by under 30 kT, partly at assumed temperatures, and Cl's and Br's were 56% and 31% too dense in rev-vdW-DF2, though slow sticking may limit the measured ones. Against 2 measured falls of binding with coverage on Ru, the mean absolute error was 0.18 eV (41% of the mean size) in rev-vdW-DF2, 0.15 (34%) in r²SCAN+rVV10, 0.18 (40%) in optB88-vdW and 0.07 (16%) in RPBE. So rev-vdW-DF2 met our pass mark (20% in the layers, and 0.2 eV and 50% in the falls). No measured case was of a large ligand, or on Mo or a compound.", "For 42 random fragments and faces, a search twice as long from another seed differed by 0.010 eV a copy on average over 216 counts (4% of their mean change with coverage), and 0.24 at worst, where no atom of the slab had moved by over 0.8 Å. Where one had, it was 0.037 eV a copy on average over 69 counts (11% of their mean change with coverage), and 0.23 at worst.", "In 54 random cases with no spin in the narrower cells, VASP's r²SCAN+rVV10 gave the changes in a copy's mean energy with coverage within 0.011 eV of this program's on average (2.4% of their mean size), and 0.05 eV at worst."], "search": "At each count the learned potential PET-MAD began 80 to 112 relaxations, of ordered and random arrangements and of changes to the lowest. Another learned potential also ranked the lowest, with short anneals. DFT relaxed up to 5 of each count, and a lower one may exist.", "reaction": "4 CH4(g) + 2 NH3(g) → Me-amd* + 6.5 H2(g)", "how_to_read": "A further copy's energy is the mean for those added since the row before. Structures have z from the clean slab's highest atom, and leave out H. Distances between copies leave out H.", "clean_face_in_rev-vdW-DF2": {"sides_Å": [[11.58, 0.0], [-5.79, 10.03]], "repeats_of_its_smallest_cell": 4, "work_function_eV": 4.43, "highest_atoms_Å": "Sc 0.00 0.00 -0.20; Sc -2.90 5.02 -0.20; Sc 5.79 0.00 -0.20; Sc 2.89 5.02 -0.20; Al -2.90 10.00 -0.02; Al -0.01 4.99 -0.02; Al 2.89 10.00 -0.02; Al 5.78 4.99 -0.02; Al 1.43 2.52 0.00; Al -1.46 7.53 0.00; Al 7.22 2.52 0.00; Al 4.33 7.53 0.00; Al -1.43 2.53 -0.02; Al -4.32 7.54 -0.02; Al 4.36 2.53 -0.02; Al 1.47 7.54 -0.02"}, "layers": [{"copies": 1, "per_nm²": 0.9, "each_further_copy_eV": {"rev-vdW-DF2": 2.73, "r²SCAN+rVV10": 3.27, "optB88-vdW": 2.54, "RPBE": 5.06, "range": "2.52 eV, 74% of their mean size (0.73 eV without RPBE)", "signs": "agree"}, "in_rev-vdW-DF2": {"copies_by_their_bonds": {"C to 1 Al and 1 Sc; N to 1 Al and 1 Sc (×2)": 1}, "bonds_to_the_slab_Å": {"C–Al": "2.09", "C–Sc": "2.45", "N–Al": "1.95 to 1.96", "N–Sc": "2.21"}, "mean_bader_charge_e": -2.24, "work_function_eV": 3.89, "largest_move_of_a_slab_atom_Å": 0.22, "structure_Å": "C 5.36 11.75 2.73; N 4.76 11.25 1.48; C 3.95 9.99 1.54; C 3.00 9.95 2.74; N 4.83 8.77 1.45; C 5.46 8.27 2.68"}}, {"copies": 2, "per_nm²": 1.7, "each_further_copy_eV": {"rev-vdW-DF2": 2.67, "r²SCAN+rVV10": 3.19, "optB88-vdW": 2.46, "RPBE": 5.18, "range": "2.72 eV, 81% of their mean size (0.73 eV without RPBE)", "signs": "agree"}, "mean_of_all_copies_eV": {"rev-vdW-DF2": 2.7, "r²SCAN+rVV10": 3.23, "optB88-vdW": 2.5, "RPBE": 5.12}, "in_rev-vdW-DF2": {"copies_by_their_bonds": {"C to 1 Al and 1 Sc; N to 1 Al and 1 Sc (×2)": 2}, "bonds_to_the_slab_Å": {"C–Al": "2.09", "C–Sc": "2.41", "N–Al": "1.96 to 1.97", "N–Sc": "2.21"}, "to_the_nearest_other_copy_Å": "3.81", "mean_bader_charge_e": -2.24, "work_function_eV": 3.48, "largest_move_of_a_slab_atom_Å": 0.23, "structure_Å": "C 5.27 11.78 2.76; N 4.74 11.26 1.48; C 3.93 10.00 1.53; C 2.95 9.96 2.69; N 4.81 8.78 1.47; C 5.34 8.24 2.73; C -0.52 11.78 2.76; N -1.05 11.26 1.48; C -1.86 10.00 1.53; C -2.84 9.96 2.70; N -0.98 8.78 1.47; C -0.45 8.24 2.73"}}, {"copies": 3, "per_nm²": 2.6, "each_further_copy_eV": {"rev-vdW-DF2": 2.85, "r²SCAN+rVV10": 3.42, "optB88-vdW": 2.59, "RPBE": 5.13, "range": "2.54 eV, 73% of their mean size (0.83 eV without RPBE)", "signs": "agree"}, "mean_of_all_copies_eV": {"rev-vdW-DF2": 2.75, "r²SCAN+rVV10": 3.29, "optB88-vdW": 2.53, "RPBE": 5.12}, "in_rev-vdW-DF2": {"copies_by_their_bonds": {"C to 1 Al and 1 Sc; N to 1 Al and 1 Sc (×2)": 2, "N to 1 Al; N to 1 Sc": 1}, "bonds_to_the_slab_Å": {"C–Al": "2.08", "C–Sc": "2.43 to 2.45", "N–Al": "1.96 to 1.97", "N–Sc": "2.21 to 2.23"}, "to_the_nearest_other_copy_Å": "3.28 to 3.45", "mean_bader_charge_e": -1.8, "work_function_eV": 2.94, "largest_move_of_a_slab_atom_Å": 0.26, "structure_Å": "C 5.26 11.75 2.72; N 4.73 11.23 1.46; C 3.91 9.98 1.52; C 2.94 9.95 2.70; N 4.79 8.77 1.45; C 5.32 8.22 2.71; C -0.57 11.86 2.73; N -1.07 11.30 1.46; C -1.90 10.05 1.52; C -2.87 10.03 2.70; N -1.04 8.83 1.45; C -0.45 8.36 2.70; C -3.50 5.18 2.95; N -2.27 5.15 2.17; C -1.11 5.15 2.82; C -1.05 5.21 4.33; N 0.04 5.07 2.13; C 1.30 5.01 2.85"}}, {"copies": 4, "per_nm²": 3.4, "each_further_copy_eV": {"rev-vdW-DF2": 4.15, "r²SCAN+rVV10": 4.84, "optB88-vdW": 3.81, "RPBE": 6.23, "range": "2.42 eV, 51% of their mean size (1.03 eV without RPBE)", "signs": "agree"}, "mean_of_all_copies_eV": {"rev-vdW-DF2": 3.1, "r²SCAN+rVV10": 3.68, "optB88-vdW": 2.85, "RPBE": 5.4}, "in_rev-vdW-DF2": {"copies_by_their_bonds": {"N to 1 Al; N to 1 Sc": 4}, "bonds_to_the_slab_Å": {"N–Al": "1.98", "N–Sc": "2.29"}, "to_the_nearest_other_copy_Å": "3.21", "mean_bader_charge_e": -0.9, "work_function_eV": 2.27, "largest_move_of_a_slab_atom_Å": 0.3, "structure_Å": "C 4.95 4.90 3.07; N 6.05 5.28 2.20; C 7.16 5.79 2.76; C 7.11 6.22 4.21; N 8.27 5.92 2.05; C 9.41 6.53 2.74; C 9.80 3.29 3.07; N 10.04 2.15 2.20; C 10.15 0.94 2.76; C 9.75 0.76 4.22; N 10.59 -0.10 2.05; C 10.63 -1.39 2.74; C 1.12 8.31 3.06; N 1.35 7.16 2.19; C 1.46 5.95 2.76; C 1.06 5.78 4.21; N 1.90 4.92 2.05; C 1.94 3.63 2.74; C 2.05 -0.11 3.06; N 3.16 0.26 2.20; C 4.26 0.77 2.76; C 4.21 1.20 4.21; N 5.38 0.91 2.05; C 6.52 1.52 2.74"}}, {"copies": 5, "per_nm²": 4.3, "mean_of_all_copies_eV": {"rev-vdW-DF2": 3.83, "r²SCAN+rVV10": 4.42, "optB88-vdW": 3.58, "RPBE": 6.32}, "in_rev-vdW-DF2": {"copies_by_their_bonds": {"N to 1 Al; N to 1 Al and 1 Sc": 1, "N to 1 Al; N to 1 Sc": 1, "H to 1 Sc; N to 1 Al; N to 1 Sc": 1, "N to 1 Al": 1, "C to 1 Sc; N to 1 Al and 1 Sc (×2)": 1}, "bonds_to_the_slab_Å": {"C–Sc": "2.79", "H–Sc": "2.24", "N–Al": "1.96 to 2.16", "N–Sc": "2.25 to 2.66"}, "to_the_nearest_other_copy_Å": "2.87 to 3.07", "mean_bader_charge_e": -0.95, "work_function_eV": 2.32, "largest_move_of_a_slab_atom_Å": 1.21, "structure_Å": "C 6.35 6.13 2.56; N 6.86 5.04 1.72; C 7.11 3.90 2.41; C 6.69 3.77 3.85; N 7.69 2.90 1.76; C 8.21 1.80 2.54; C -0.80 10.97 2.71; N -0.12 9.83 2.10; C 0.19 8.81 2.91; C -0.09 8.94 4.40; N 0.74 7.70 2.39; C 1.16 6.63 3.29; C 0.47 -0.44 3.34; N 0.84 0.52 2.30; C 1.57 1.54 2.76; C 1.94 1.62 4.23; N 1.96 2.51 1.93; C 2.67 3.65 2.49; C 3.20 9.11 3.32; N 3.78 7.79 3.15; C 3.94 7.10 4.33; C 4.06 7.90 5.62; N 3.95 5.79 4.35; C 4.07 5.13 5.63; C -0.80 3.69 2.68; N -1.16 4.83 1.84; C -1.72 5.87 2.50; C -1.90 5.84 4.01; N -2.12 6.94 1.80; C -2.78 8.01 2.53"}}], "denser_layers": "With 6 copies DFT's relaxations left no such layer: a copy rose out of contact with the slab (1 start); one of the slab's atoms left its site (1 start). Beyond 4 in the cell further copies bind over 3.5 eV more weakly than a lone one in rev-vdW-DF2, so those rows are forced packings. A real layer may saturate well before that, or take up more by rebuilding the face further.", "whether_the_methods_agree_on_further_copies": {"margin_eV": 0.05, "on_each_member's_sign": {"agree": 4, "disagree": 0}, "on_each_pair's_order": {"agree": 3, "disagree": 1, "too_close_to_tell": 2}}, "doubts": ["Some of these results are doubtful; see the notes after them."], "notes_on_the_results": {"doubts": ["With 5 in the cell, atoms of the slab move by up to 1.2 Å, which the listed structures don't show. So those energies include a lifting of atoms or a rebuilding of the face, which wasn't searched for itself. They can lie several eV a cell above the lowest, so no further copy's energy is listed between such a row and the next."]}, "run_times": ["a search for a fragment's layers with the learned potential PET-MAD (154 atoms): 4,374 s on 16 vCPUs (AMD EPYC).", "anneals by molecular dynamics, and relaxations with a learned potential, and not DFT, 6 runs (79 to 154 atoms): 29 to 108 s each on one shared H100.", "relaxations with a learned potential, and not DFT, 6 runs (79 to 154 atoms): 1 to 11 s each on one shared H100.", "rev-vdW-DF2 relaxation of a slab in our DFT code, 25 runs (64 to 154 atoms): 17 to 243 s each on 16 vCPUs (AMD EPYC).", "rev-vdW-DF2 single point on a slab in our DFT code, with a search for lower electronic states, 7 runs (64 to 139 atoms): 16 to 213 s each on 16 vCPUs (AMD EPYC).", "r²SCAN+rVV10 single point on a slab in our DFT code, with a search for lower electronic states, 6 runs (64 to 139 atoms): 77 to 282 s each on 16 vCPUs (AMD EPYC, Intel Xeon).", "optB88-vdW single point on a slab in our DFT code, with a search for lower electronic states, 6 runs (64 to 139 atoms): 23 to 50 s each on 16 vCPUs (AMD EPYC).", "RPBE single point on a slab in our DFT code, with a search for lower electronic states, 6 runs (64 to 139 atoms): 19 to 38 s each on 16 vCPUs (AMD EPYC)."]}